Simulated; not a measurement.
{"formula": "Ti7TaC8", "space_group": "Fm-3m", "property": "pair of antisites", "of": {"defect": "Ta and Ti on each other's sites", "charge": 0}, "method": {"name": "r²SCAN supercell, relaxed in a fixed cell", "program": "dft", "known_error": "It wasn't checked against measurement; in seven tests a larger cell changed it by up to 0.34 eV, and may change it by more where the two atoms aren't neighbours or leave their sites."}, "notes": ["Two nearby atoms of unlike elements, from among Ta and Ti, were exchanged in a supercell of 96 atoms that repeats every 10.6 Å, and all atoms were relaxed in the fixed cell.", "An element's sites are numbered in the order in which the structure lists them.", "The values leave out spin–orbit coupling."], "values": {"energy_to_exchange_two_nearby_atoms_eV": 0.05}, "structure": {"cell": {"a": 8.693}, "sites": [["Ti", "4a", 0, 0, 0], ["Ti", "24d", 0, 0.25, 0.25], ["Ta", "4b", 0.5, 0.5, 0.5], ["C", "8c", 0.25, 0.25, 0.25], ["C", "24e", 0.2489, 0, 0]], "relaxed_in": "r²SCAN", "starting_structure": "an ordered model of a disordered alloy, made by putting other elements into a structure from the Materials Project or the Crystallography Open Database and relaxing it with the learned potential PET-OMat"}, "ground_state": {"method": "r²SCAN", "program": "dft", "energy_above_hull_meV_per_atom": 0, "magnetic_order": "none"}, "notes_on_the_results": {"notes": ["The cheapest pair is Ta–Ti2 (3.07 Å), whose exchange takes 0.05 eV.", "The mean distance to the atoms that were nearest to each site goes from 2.18 to 2.17 Å with Ti on Ta's site (6 C) and from 2.17 to 2.18 Å with Ta on Ti2's site (6 C).", "A learned potential (PET-OMat) gave DFT its first guesses, and found no other low minimum by pushing the atoms around this pair, leaving aside any in which it goes back. Also relaxed: Ta–Ti1 (4.35 Å), at the same energy."]}, "run_times": {"this_property": ["The learned potential PET-OMat, relaxations of a supercell with an antisite pair (96 atoms, 2 defect positions): 29 s on 16 vCPUs (AMD EPYC).", "r²SCAN relaxation in a fixed cell, 2 runs (96 atoms, 3×3×3 k-mesh, 3 steps): 59 s to 1.7 min each on 16 vCPUs.", "r²SCAN relaxation in a fixed cell (96 atoms, 3×3×3 k-mesh, 3 steps): 5 s on one H100 GPU.", "r²SCAN single point, 5 runs (96 atoms): from 6 s (3×3×3 k-mesh, spin-polarised) to 12 s (160 k-points) on one H100 GPU, summing to 40 s.", "r²SCAN single point (96 atoms, 3×3×3 k-mesh, spin-polarised): 2.6 min on 16 vCPUs (AMD EPYC).", "r²SCAN single point, 2 runs (16 atoms): 16 s (162 k-points) and 2.0 min (960 k-points) on 4 vCPUs.", "Together these used 1.7 vCPU-hours and 45 s of an H100.", "Its runs, timed or not, include those on the perfect crystal."]}}